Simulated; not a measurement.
{"formula": "C21H19P", "space_group": "P1", "property": "relaxed structure and formation energy", "method": {"name": "r²SCAN+rVV10", "program": "dft", "known_error": "On molecular and organic crystals with hydrogen in our tests, none with a Hubbard U, it put 14 formation energies 0.1 eV per atom below their measured enthalpies, and made volumes 5% too small, on average. Its competing phases and elements may have used any of our builds. Put on one zero, their energies agreed within 0.13 meV per atom in nine of ten, but about one magnetic run in fifty ended in another state."}, "notes": ["The hull is built from a list of measured and predicted phases of these elements, in the same method. Most of those were relaxed by a learned potential and then loosely by DFT, which in a few left the potential's cell as it was.", "The formation energy leaves out zero-point energy, which matters with so much hydrogen.", "The cohesive energy is relative to free atoms, and not to free molecules.", "An organic compound can lie far above the hull and still keep, since its bonds change only over high barriers.", "The groups are judged by their atoms' distances, and leave out bonds to metals.", "A label such as C1 counts that element's sites, in the structure's order.", "Our list of phases has no other structure of this formula, so none was compared.", "In a crystal of molecules, the gap in r²SCAN+rVV10 was typically 35 to 45% narrower than by G₀W₀ in our tests."], "values": {"formation_energy_eV_per_atom": 0.011, "energy_above_hull_meV_per_atom": 160, "cohesive_energy_eV_per_atom": 5.11, "band_gap_eV": 2.87, "gap_is_direct": false, "least_direct_gap_eV": 2.99, "density_g_per_cm3": 1.32, "volume_Å3_per_atom": 9.31, "magnetic_order": "none", "covalent_groups_of_non_metals_per_formula_unit": {"C21H19P": 1}, "dimensions_of_bonding": 0, "is_polar": true, "nearest_neighbours_Å": {"C–H": 1.08, "C–C": 1.35, "C–P": 1.81}, "neighbours": {"C1, C2, C3, C4, C5, C6, C7, C11, C12, C14, C15, C16, C17, C19 and C21": "1 H at 1.08 to 1.09 Å and 2 C at 1.35 to 1.45 Å (C–C–C 120 to 130°)", "C8 and C10": "3 C at 1.40 to 1.50 Å", "C9": "1 H at 1.09 Å, 1 C at 1.35 Å and 1 P at 1.81 Å (C–C–P 128°)", "C13": "3 H (2 at 1.09 and 1 at 1.10 Å) and 1 C at 1.50 Å", "C18 and C20": "2 C at 1.40 Å (119° apart) and 1 P at 1.83 to 1.84 Å", "H1, H2, H3, H4, H5, H6, H7, H8, H9, H10, H11, H12, H13, H14, H15, H16, H17, H18 and H19": "1 C at 1.08 to 1.10 Å", "P": "3 C (1 at 1.81, 1 at 1.83 and 1 at 1.84 Å)"}, "lowest_mixture_of_other_formulas": [{"formula": "CH4", "space_group": "I-43m", "share_of_atoms": 0.579, "formation_energy_eV_per_atom": -0.258, "structure_is_from": "the Materials Project"}, {"formula": "C", "share_of_atoms": 0.396}, {"formula": "P", "share_of_atoms": 0.024}], "energy_above_that_mixture_meV_per_atom": 160}, "measured": ["Measured at 200 K: a = 5.667 Å, b = 8.267 Å, c = 9.097 Å, α = 101.84°, β = 101.81° and γ = 92.71° (Itazaki et al., Chemical communications (Cambridge, England), 2016; COD 7118599). The relaxed volume is 6.1% smaller. In the measured cell, the relaxed fractional coordinates put every atom but H within 0.12 Å of its measured place, and every H within 0.30 Å. A measured place of H is often rough, above all where it was found with X-rays, which hardly see H and put it too near the atom that it is bonded to.", "Measured: volume 9.92 Å³/atom (200 K, diffraction)."], "structure": {"cell": {"a": 5.526, "b": 8.069, "c": 8.996, "alpha": 102.17, "beta": 102.31, "gamma": 92.35}, "sites": [["C", "1a", 0, 0, 0], ["C", "1a", 0.0045, 0.1556, 0.9573], ["C", "1a", 0.0735, 0.7282, 0.3178], ["C", "1a", 0.1363, 0.7965, 0.4781], ["C", "1a", 0.2585, 0.3316, 0.5597], ["C", "1a", 0.3216, 0.2711, 0.418], ["C", "1a", 0.3343, 0.5153, 0.8231], ["C", "1a", 0.4049, 0.4645, 0.6744], ["C", "1a", 0.4688, 0.6045, 0.9626], ["C", "1a", 0.5311, 0.3436, 0.3834], ["C", "1a", 0.5698, 0.938, 0.8656], ["C", "1a", 0.5753, 0.093, 0.8215], ["C", "1a", 0.605, 0.2841, 0.2316], ["C", "1a", 0.6133, 0.538, 0.6378], ["C", "1a", 0.6734, 0.4786, 0.4955], ["C", "1a", 0.6926, 0.8645, 0.2982], ["C", "1a", 0.7531, 0.9309, 0.4582], ["C", "1a", 0.7819, 0.8899, 0.9558], ["C", "1a", 0.7917, 0.2022, 0.8673], ["C", "1a", 0.8518, 0.7622, 0.2258], ["C", "1a", 0.9758, 0.8972, 0.5485], ["H", "1a", 0.0214, 0.9494, 0.6736], ["H", "1a", 0.1673, 0.9628, 0.0683], ["H", "1a", 0.0943, 0.2738, 0.5838], ["H", "1a", 0.1742, 0.2403, 0.9931], ["H", "1a", 0.1981, 0.6471, 0.2644], ["H", "1a", 0.1438, 0.4721, 0.8206], ["H", "1a", 0.2069, 0.1656, 0.3336], ["H", "1a", 0.3097, 0.7687, 0.5469], ["H", "1a", 0.3727, 0.6244, 0.0577], ["H", "1a", 0.3992, 0.8542, 0.8308], ["H", "1a", 0.4093, 0.1289, 0.7515], ["H", "1a", 0.5068, 0.1625, 0.1651], ["H", "1a", 0.5204, 0.8936, 0.2288], ["H", "1a", 0.5678, 0.3766, 0.1581], ["H", "1a", 0.6278, 1.01, 0.5126], ["H", "1a", 0.7271, 0.6455, 0.7187], ["H", "1a", 0.8044, 0.2705, 0.2506], ["H", "1a", 0.7937, 0.3236, 0.8339], ["H", "1a", 0.8344, 0.5383, 0.47], ["P", "1a", 0.7933, 0.684, 0.0134]], "relaxed_in": "r²SCAN+rVV10", "before_relaxation": {"source": "a measured one from the Crystallography Open Database", "space_group": "P1", "cell": {"a": 5.667, "b": 8.267, "c": 9.097, "alpha": 101.84, "beta": 101.81, "gamma": 92.71}, "sites": [["C", "1a", 0, 0, 0], ["C", "1a", 0.0029, 0.1519, 0.9585], ["C", "1a", 0.0713, 0.7294, 0.3147], ["C", "1a", 0.1328, 0.7934, 0.4727], ["C", "1a", 0.2764, 0.3427, 0.5753], ["C", "1a", 0.3342, 0.2829, 0.4355], ["C", "1a", 0.3539, 0.5254, 0.8343], ["C", "1a", 0.4198, 0.4722, 0.6864], ["C", "1a", 0.4848, 0.6139, 0.9693], ["C", "1a", 0.5364, 0.352, 0.3968], ["C", "1a", 0.5831, 0.9418, 0.8731], ["C", "1a", 0.5882, 0.0927, 0.8298], ["C", "1a", 0.6049, 0.2914, 0.2456], ["C", "1a", 0.6201, 0.5422, 0.6452], ["C", "1a", 0.6772, 0.4825, 0.5054], ["C", "1a", 0.7105, 0.8665, 0.2994], ["C", "1a", 0.7699, 0.9292, 0.4568], ["C", "1a", 0.7882, 0.8931, 0.9592], ["C", "1a", 0.799, 0.1982, 0.8732], ["C", "1a", 0.8586, 0.7666, 0.2259], ["C", "1a", 0.984, 0.8938, 0.5439], ["H", "1a", 0.0201, 0.9328, 0.6531], ["H", "1a", 0.1341, 0.9638, 0.0591], ["H", "1a", 0.1381, 0.3008, 0.5951], ["H", "1a", 0.1611, 0.2288, 0.9951], ["H", "1a", 0.1671, 0.6578, 0.2631], ["H", "1a", 0.1891, 0.4898, 0.8251], ["H", "1a", 0.2181, 0.1988, 0.3521], ["H", "1a", 0.2751, 0.7648, 0.5271], ["H", "1a", 0.4121, 0.6398, 0.0551], ["H", "1a", 0.4351, 0.8678, 0.8401], ["H", "1a", 0.4411, 0.1168, 0.7611], ["H", "1a", 0.5052, 0.1883, 0.1904], ["H", "1a", 0.5671, 0.8938, 0.2471], ["H", "1a", 0.5781, 0.3756, 0.1838], ["H", "1a", 0.6571, 0.9978, 0.5071], ["H", "1a", 0.7251, 0.6398, 0.7201], ["H", "1a", 0.7761, 0.2706, 0.2639], ["H", "1a", 0.7891, 0.2958, 0.8441], ["H", "1a", 0.8221, 0.5338, 0.4721], ["P", "1a", 0.8017, 0.6911, 0.0158]]}}, "notes_on_the_results": {"notes": ["DFT reaches this structure both by itself and after a learned potential has taken the relaxation's first steps. No distortion of lower symmetry was looked for, except any that an order of spins or orbitals brings, so the crystal may be unstable against one.", "Its volume ends 6% smaller than in the measured structure from which it began. The calculation leaves out thermal and zero-point expansion.", "The strongest bonds, judged by their lengths, form separate C₂₁H₁₉P groups, and the shortest contact between those is H–H at 2.25 Å. Between atoms other than H it is C–C at 3.46 Å.", "The formation energy is relative to graphite, H₂ molecules and black P (measured enthalpies usually start from red P or else from white P, which lies higher).", "No moments survive from a start with parallel spins.", "The band gap is indirect, from the zone-boundary point k = (0.5, 0, −0.5) to the zone-boundary point k = (0, 0.5, −0.5). The least direct gap lies at the zone-boundary point k = (0.5, 0, −0.5). Here k is in the reciprocal axes of the conventional cell."]}, "run_times": {"relaxation_and_ground_state": ["The learned potential PET-MAD, first guess at the structure, which DFT may not use (41 atoms): 5.4 min on 4 vCPUs (AMD EPYC).", "r²SCAN+rVV10 single point, 2 runs (41 atoms, 24 k-points, spin-polarised): 11 to 14 s each on 16 vCPUs (AMD EPYC).", "r²SCAN+rVV10 relaxation, 3 runs (41 atoms): from 15 s (16 k-points, 9 steps) to 20 s (24 k-points, 11 steps) on 16 vCPUs (AMD EPYC), summing to 51 s.", "r²SCAN+rVV10 single point with band energies, 3 runs (41 atoms, 24 k-points): from 12 s (bands at 15 k-points) to 21 s (bands at 61 k-points) on 16 vCPUs (AMD EPYC), summing to 51 s.", "Together these used 55 vCPU-minutes."]}}